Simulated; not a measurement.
{"formula": "Sr2Pt4AgAs3", "space_group": "P-4m2", "property": "electric field gradients and quadrupole couplings", "method": {"name": "r²SCAN", "program": "dft", "known_error": "In our tests on 74 crystals, 83 quadrupole couplings of various elements lay typically 10% from the measured ones, and within 25% four times in five, though small ones can be far off."}, "notes": ["The gradients are for atoms at rest. Vzz is the tensor's principal value of largest size. A coupling is the size of eQVzz/h, for the isotope's tabulated quadrupole moment Q (Stone, IAEA, INDC(NDS)-0833, 2021). A site's number counts its element's sites in the structure's order.", "Spin–orbit coupling is left out, which can move the gradients at and beside Pt. In our tests it moved some heavy elements' by next to nothing, and Bi's in Bi₂Se₃ by over half."], "caution": "Some of these results are doubtful; see the notes after them.", "values": {"sites": {"Sr": {"Vzz_1e21_V_per_m2": 0.46, "asymmetry": 0.84, "isotope": "87Sr", "quadrupole_coupling_size_MHz": 3.36, "highest_NQR_line_MHz": 0.527}, "Pt1": {"Vzz_1e21_V_per_m2": null}, "Pt2": {"Vzz_1e21_V_per_m2": null}, "Pt3": {"Vzz_1e21_V_per_m2": null}, "Ag": {"Vzz_1e21_V_per_m2": 3.5, "asymmetry": 0.0}, "As1": {"Vzz_1e21_V_per_m2": -2.36, "asymmetry": 0.0, "Vzz_axis": "along c", "isotope": "75As", "quadrupole_coupling_size_MHz": 17.8, "highest_NQR_line_MHz": 8.88}, "As2": {"Vzz_1e21_V_per_m2": -2.05, "asymmetry": 0.29, "Vzz_axis": "along c (towards a neighbouring Pt)", "isotope": "75As", "quadrupole_coupling_size_MHz": 15.4, "highest_NQR_line_MHz": 7.81}}}, "structure": {"cell": {"a": 4.471, "c": 10.115}, "sites": [["Sr", "2g", 0, 0.5, 0.2516], ["Pt", "1a", 0, 0, 0], ["Pt", "1b", 0.5, 0.5, 0], ["Pt", "2g", 0, 0.5, 0.6375], ["Ag", "1c", 0.5, 0.5, 0.5], ["As", "1d", 0, 0, 0.5], ["As", "2g", 0, 0.5, 0.8764]], "relaxed_in": "r²SCAN", "starting_structure": "a calculated one from the Alexandria database"}, "ground_state": {"method": "r²SCAN", "program": "dft", "energy_above_hull_meV_per_atom": 98, "magnetic_order": "none"}, "notes_on_the_results": {"notes": ["In 10²¹ V/m², Vzz comes out as +7.25 (asymmetry 0.00) at Pt1, +7.4 (asymmetry 0.00) at Pt2 and +16.4 (asymmetry 0.01) at Pt3. That isn't given as a value, since it's what is left of large parts that cancel, on which our codes have disagreed.", "By Löwdin's projections, As1's p orbital along the axis of Vzz holds 1.23 electrons, and the two across it 1.24 each on average; As2's p orbital along the axis of Vzz holds 1.17 electrons, and the two across it 1.19 each on average. These counts move charge from anions to cations, so they compare only between sites with like neighbours, and to about 0.03 electron. In our tests an imbalance of under 0.2 electron followed the gradient poorly.", "At Sr and Ag, a coarser mesh of k-points may change the gradient by up to a quarter, or by 0.04 × 10²¹ V/m² where it is small.", "Where the asymmetry is near 1, Vzz's sign and axis say little."]}, "run_times": {"this_property": ["r²SCAN single point with electric field gradients, 2 runs (10 atoms): 20 s (968 k-points) and 33 s (1,960 k-points) on 16 vCPUs (AMD EPYC).", "r²SCAN single point (10 atoms, 432 k-points): 81 s on 4 vCPUs (Intel Xeon).", "Together these used 20 vCPU-minutes."]}}